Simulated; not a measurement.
{"formula": "BaHfZn4", "space_group": "P6/mmm", "property": "optical response and colour of a metal", "method": {"name": "r²SCAN", "program": "dft", "known_error": "In our tests on 21 metals, its reflectance near 633 nm missed the measured one by 4 percentage points in the median, but by 19 to 28 in copper, TiN and AuAl₂, and in an earlier test by 38 in VN."}, "notes": ["The spectrum is that of independent particles, without local fields or spin–orbit coupling. The free electrons' damping isn't calculated, but taken as 0.1 eV. The transitions between bands are smeared by 0.1 eV, and their lifetimes, which would smooth peaks and dips, are left out.", "A reflectance is a flat surface's at normal incidence, and the colour is that of its mirror reflection in daylight. They and ε are means over polarisations. The film is free-standing and has that mean ε, and the sunlight is AM1.5G. The sphere is far smaller than the wavelength, and a value for a range is a mean over photon energy.", "The lowest plasmon is taken as the first energy at which ε₁ rises through zero with an ε₂ under 2, or under 5 if that zero is sharp. The strongest peak of energy loss can lie far higher. Over 8 eV ε₁ often grazes zero, so the plasmon can be many eV wide, and another zero could have counted. Its energy hasn't been tested against measurement."], "structure": {"cell": {"a": 4.373, "c": 7.92}, "sites": [["Ba", "1a", 0, 0, 0], ["Hf", "1b", 0, 0, 0.5], ["Zn", "4h", "1/3", "2/3", 0.3254]], "relaxed_in": "r²SCAN", "starting_structure": "a guess, made by putting other elements into a known structure and scaling its cell"}, "values": {"unscreened_plasma_energy_of_free_electrons_eV": 3.6, "least_unscreened_plasma_energy_over_polarisations_eV": 1.83, "polarisation_of_plasmon_and_onset": "across c", "lowest_plasmon_eV": 11.41, "interband_onset_eV": null, "reflectance_percent": {"450 nm": 49, "550 nm": 50, "633 nm": 48, "650 nm": 48}, "permittivity_at_633_nm": {"ε1": 3.0, "ε2": 18}, "interband_ε2": {"0.5 eV": 44, "0.75 eV": 25, "1 eV": 18, "1.25 eV": 18, "1.5 eV": 17, "2 eV": 18, "3 eV": 10, "5 eV": 6.2}, "colour_CIELAB": {"L*": 76, "a*": 0, "b*": 0, "C*": 0}, "sunlight_absorbed_by_an_opaque_piece_percent": 46, "daylight_through_a_10_nm_film_percent": 28, "width_of_hyperbolic_range_eV": 0.0, "absorption_of_a_small_sphere_in_water_um2_per_um3": {"400 to 700 nm": 19, "700 to 1350 nm": 6.4}, "mean_interband_ε2_from_800_to_2500_nm": 22}, "ground_state": {"method": "r²SCAN", "program": "dft", "energy_above_hull_meV_per_atom": 0, "magnetic_order": "none"}, "notes_on_the_results": {"notes": ["The free electrons' plasma energy is 3.60 eV (4.2 across c and 1.8 along c). The plasmon is given for light polarised across c, where the crystal conducts best. That polarisation's ε₁ first rises through zero at 1.92 eV, but with an ε₂ of 11 that is too damped to count as a plasmon. The lowest zero that is sharp, or has little loss, is the plasmon at 11.41 eV.", "Up to 8 eV, the mean ε₂ of the transitions between bands has a local peak of 9.0 at 5.2 eV. For light polarised across c, the ε₂ of the transitions between bands is already over 1 at 0.3 eV, the lowest energy that is looked at, so no onset is given. A clear window, in which it stays under 1 just above the plasmon, is looked for only where the plasmon lies under 5 eV.", "At 633 nm, by axis, ε is 0.77 + 11i across c and 7.3 + 33i along c. Depending on the polarisation, it reflects 42% across c and 59% along c, a contrast of 16 points by the unrounded values.", "Between 0.5 and 5 eV, a small sphere of it in water absorbs with its most prominent peak at 4.84 eV, where its cross-section for each volume is 64 μm² per μm³ and ε is −0.73 + 6.4i for the polarisation that absorbs most. The sphere's plasmon needs ε₁ near −3.5 and a small ε₂.", "From 0.33 eV to 1.91 eV, ε₁ is negative for one polarisation and positive for another, and that is the widest of several such stretches. But to count as hyperbolic it has to be larger in size than ε₂ in both, and no such range is 0.05 eV wide. Within that stretch it comes nearest at 0.80 eV, where ε is −30 + 30i across c and 14 + 12i along c."]}, "run_times": {"this_property": ["r²SCAN single point with independent-particle optics (6 atoms, 600 k-points, 92 bands, k·p interpolation between the k-points): 61 s on 4 vCPUs (AMD EPYC)."]}}